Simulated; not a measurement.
{"formula": "C15H8OCl4", "space_group": "P1", "property": "spin–orbit splittings at the band edges", "method": {"name": "r²SCAN with spin–orbit coupling", "program": "dft", "known_error": "In our tests on 11 semiconductors with no atom heavier than tellurium, r²SCAN's split-off energies were typically 5% under the measured ones (in Carrier and Wei, arXiv:cond-mat/0403409), while its gaps are usually too narrow, and its spin splittings have had only one test against measurement (Sakano et al., arXiv:1205.3005)."}, "notes": ["The bands, and so the gap, were made self-consistent with spin–orbit coupling, with no atom moved.", "Coordinates of k are in the reciprocal axes of the conventional cell.", "The remaining notes are on the crystal's structure and ground state.", "In a crystal of molecules, the gap in r²SCAN+rVV10 was typically 35 to 45% narrower than by G₀W₀ in our tests."], "structure": {"cell": {"a": 3.724, "b": 6.7, "c": 13.606, "alpha": 98.74, "beta": 97.06, "gamma": 92.32}, "sites": [["C", "1a", 0, 0, 0], ["C", "1a", 0.0126, 0.8698, 0.4639], ["C", "1a", 0.0906, 0.864, 0.2619], ["C", "1a", 0.1249, 0.8446, 0.1519], ["C", "1a", 0.1561, 0.0432, 0.4336], ["C", "1a", 0.1936, 0.0377, 0.332], ["C", "1a", 0.6126, 0.4728, 0.9249], ["C", "1a", 0.6407, 0.4365, 0.8228], ["C", "1a", 0.7251, 0.3296, 0.9831], ["C", "1a", 0.7833, 0.2618, 0.7784], ["C", "1a", 0.8694, 0.1507, 0.9411], ["C", "1a", 0.8978, 0.1207, 0.838], ["C", "1a", 0.9134, 0.6951, 0.3951], ["C", "1a", 0.9544, 0.6934, 0.2955], ["C", "1a", 0.9788, 0.0018, 0.0984], ["H", "1a", 0.1306, 0.8749, 0.9608], ["H", "1a", 0.4992, 0.6085, 0.9588], ["H", "1a", 0.7002, 0.3598, 0.0624], ["H", "1a", 0.8066, 0.2385, 0.6991], ["H", "1a", 0.8042, 0.5631, 0.4209], ["H", "1a", 0.8461, 0.1205, 0.1409], ["H", "1a", 0.8774, 0.559, 0.2407], ["H", "1a", 1.0153, 0.9848, 0.8052], ["O", "1a", 0.2604, 0.6939, 0.1123], ["Cl", "1a", 0.2841, 0.2574, 0.5193], ["Cl", "1a", 0.3841, 0.2496, 0.2952], ["Cl", "1a", 0.4874, 0.6121, 0.7485], ["Cl", "1a", 0.9527, 0.8667, 0.587]], "relaxed_in": "r²SCAN+rVV10", "starting_structure": "a measured one from the Crystallography Open Database"}, "values": {"r²SCAN_gap_without_the_coupling_eV": 2.35, "r²SCAN_gap_with_the_coupling_eV": 2.35, "valence_top_at": "Γ", "conduction_bottom_at": "zone-boundary point k = (0.5, 0, −0.5)", "valence_spin_splitting_meV": 0, "valence_spin_splitting_coefficient_α_eV_Å": "under 0.05", "conduction_spin_splitting_meV": 0, "conduction_spin_splitting_coefficient_α_eV_Å": "under 0.05"}, "ground_state": {"method": "r²SCAN+rVV10", "program": "dft", "energy_above_hull_meV_per_atom": 252, "magnetic_order": "none"}, "notes_on_the_results": {"notes": ["Without the coupling, neither edge is a threefold level that lies clear of the other bands, so no split-off energy is given.", "Spins at the valence edge: the band's two branches lie within 1 meV of each other. Near Γ they have no splitting that is linear in k, or one with a coefficient under 0.05 eV Å.", "Spins at the conduction edge: the band's two branches lie within 1 meV of each other. Near the zone-boundary point k = (0.5, 0, −0.5) they have no splitting that is linear in k, or one with a coefficient under 0.05 eV Å.", "The remaining notes are on the crystal's structure and ground state.", "Its volume ends 7% smaller than in the measured structure from which it began. The calculation leaves out thermal and zero-point expansion."]}, "run_times": {"this_property": ["r²SCAN single point, 2 runs (28 atoms): 9 s (36 k-points) and 18 s (140 k-points) on 16 vCPUs (AMD EPYC).", "r²SCAN single point with band energies, 3 runs (28 atoms, 36 k-points): from 10 s (bands at 15 k-points) to 17 s (bands at 140 k-points) on 16 vCPUs (AMD EPYC), summing to 39 s.", "r²SCAN+SOC single point with band energies (28 atoms, 36 k-points, with a search for the band edges over many further k-points): 67 s on 16 vCPUs (AMD EPYC).", "Together these used 35 vCPU-minutes."]}}